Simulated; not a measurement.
{"formula": "BaCrF4", "space_group": "C2/m", "property": "band gap", "method": {"name": "HSE06, without phonons or spin–orbit coupling", "program": "dft", "known_error": "In our tests on 44 magnetic insulators of 3d metals, HSE06 missed the measured gap, mostly an edge of absorption, by 0.7 eV on average, and was usually too wide."}, "notes": ["The least direct gap is taken within one spin.", "Excitations within a partly filled d shell can absorb light far below this gap.", "Coordinates of k are in the reciprocal axes of the conventional cell.", "The remaining notes are on the crystal's structure and ground state.", "r²SCAN+U can choose the wrong magnetic order, or give one to a crystal that really has none."], "caution": "The crystal's structure or ground state is in some doubt; see the notes after the results.", "structure": {"cell": {"a": 6.344, "b": 6.127, "c": 5.572, "beta": 103.03}, "sites": [["Ba", "2a", 0, 0, 0], ["Cr", "2d", 0, 0.5, 0.5], ["F", "8j", 0.158, 0.2813, 0.7278]], "relaxed_in": "r²SCAN+U (U = 1 eV on Cr)", "starting_structure": "a calculated one from the Alexandria database"}, "values": {"band_gap_eV": 4.27, "gap_type": "between opposite spins", "valence_top_at": "zone-boundary point k = (0, 0, 0.5)", "conduction_bottom_at": "Γ", "least_direct_gap_eV": 4.93, "least_direct_gap_at": "Γ", "sizes_of_the_largest_moments_within_atomic_spheres_μB": {"Cr": 3.05}}, "ground_state": {"method": "r²SCAN+U", "program": "dft", "energy_above_hull_meV_per_atom": 75, "band_gap_eV": 3.22, "magnetic_order": "ferromagnetic", "kind_of_order_is_decided_in_this_method": false}, "notes_on_the_results": {"notes": ["The valence top is in the majority spin, and the conduction bottom in the other.", "The remaining notes are on the crystal's structure and ground state.", "Another structure of this formula, one built by analogy with a form of SrCrF₄, in space group I4/mcm, lies 25 meV per atom below the crystal.", "The lowest calculated mixture of competing phases rests on the fitted energy of Cr, with which that metal's compounds are usually off by 0.1 eV for each of its atoms, and seldom by over 0.3. Alloys and other metal-rich compounds of Cr are left out in r²SCAN+U, and one of them might lower the mixture.", "The magnetic order is undecided, since the lowest states are too close to rank with confidence.", "The gap depends on the order: in r²SCAN+U and on the same k-points, another state, with opposed spins and no net moment, has a gap that is 0.21 eV wider."]}, "run_times": {"this_property": ["HSE06 single point with band energies (6 atoms, 45 k-points, bands at 7 k-points, spin-polarised): 13 s on 16 vCPUs (AMD EPYC)."]}}